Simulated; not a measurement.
{"formula": "KPF6", "space_group": "R-3", "property": "elastic stiffness", "method": {"name": "r²SCAN, from the stresses under strains of about 1% with the atoms relaxed, at 0 K", "program": "dft", "known_error": "In our tests of r²SCAN on semiconductors and insulators without moments, the bulk modulus was typically 6% from the measured one (167 crystals), and the shear modulus 4%, mostly too high (57)."}, "notes": ["The constants are the independent ones, in Voigt's notation, with x along a and y in the plane of a and b.", "The first three moduli are a polycrystal's, as Hill's means of Reuss's and Voigt's bounds, and they give the sound speeds and the Debye temperature. The hydrostatic bulk modulus is a single crystal's, in the limit of zero pressure. The minimum conductivity is Cahill's estimate of what vibrations alone would carry in the same solid fully disordered, at high temperature, and isn't the crystal's.", "An elastically stable crystal can still have unstable vibrations.", "The remaining notes are on the crystal's structure and ground state.", "The gap of a halide in r²SCAN is typically 25 to 35% too narrow, by our tests."], "structure": {"cell": {"a": 7.142, "c": 7.031}, "sites": [["K", "3a", 0, 0, 0], ["P", "3b", 0, 0, 0.5], ["F", "18f", 0.0707, 0.2092, 0.6337]], "relaxed_in": "r²SCAN", "starting_structure": "a calculated one from the Materials Project"}, "values": {"bulk_modulus_GPa": 21.8, "shear_modulus_GPa": 11.2, "young_modulus_GPa": 28.7, "poisson_ratio": 0.28, "elastically_stable": true, "elastic_constants_GPa": {"C11": 40.1, "C12": 13.3, "C13": 10.3, "C33": 48.3, "C44": 8.4, "C14": 3.6, "C15": -0.8}, "density_g_per_cm3": 2.95, "hydrostatic_bulk_modulus_GPa": 21.7, "bulk_modulus_bounds_GPa": [21.7, 21.8], "shear_modulus_bounds_GPa": [10.1, 12.3], "universal_anisotropy_index": 1.1, "bulk_over_shear_modulus": 1.94, "young_moduli_along_x_y_z_GPa": [31.8, 31.8, 44.3], "linear_compressibilities_along_x_y_z_per_TPa": [16.1, 16.1, 13.9], "longitudinal_sound_speed_km_per_s": 3.53, "transverse_sound_speed_km_per_s": 1.95, "mean_sound_speed_km_per_s": 2.17, "debye_temperature_K": 276, "minimum_lattice_thermal_conductivity_W_per_m_K": 0.75}, "measured": ["Measured on KPF6 (phase not stated): bulk modulus 15 GPa.", "Measured on KPF6 (phase not stated): density 2.55 g/cm³ (298 K).", "Measured on KPF6 (phase not stated): density 2.591 g/cm³."], "ground_state": {"method": "r²SCAN", "program": "dft", "energy_above_hull_meV_per_atom": 0, "magnetic_order": "none"}, "run_times": {"this_property": ["r²SCAN relaxation in a fixed cell for the elastic constants, 4 runs (8 atoms, 160 k-points, 5 steps): 11 to 12 s each on 16 vCPUs (AMD EPYC), summing to 45 s.", "r²SCAN relaxation in a fixed cell for the elastic constants (8 atoms, 160 k-points, 2 steps): 10 s on 4 vCPUs (AMD EPYC).", "Together these used 13 vCPU-minutes."]}}